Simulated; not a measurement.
{"material": "Ag(001) on TiO₂(100) (rutile structure)", "family": "metal films on oxides and halides", "design": {"metal": "Ag(001)", "substrate": "TiO2(100)"}, "interface": "Ag(001) on TiO₂(100) (rutile structure)", "metal_structure": "fcc", "model": "A clean film on a clean face, at 0 K. It is strained to a common cell with at least six of its atoms to a layer, and never to a smaller one or a multiple of that, even where the two lattices match, so it usually meets the face at many different sites. The work of adhesion is the work to part them, or twice the metal's surface energy if that is less. The contact angle follows from it by the Young–Dupré equation.", "method": "r²SCAN+rVV10 with PAW, in the DFT code. The film was then moved to a slab of eight layers, relaxed beforehand in the face's smallest cell. The work to part, the DFT structure and the distances are on those eight layers, and the ceramic's surface energy is on four. Each material's crystal, the ceramic's surface energy, the metal's and an insulator's band edges were calculated once beforehand, and aren't among this design's timed runs. The crystals and edges are from the DFT code, and a surface energy whose method isn't given above is from the DFT code.", "check_against_measurements": {"summary": "The work of adhesion was compared with published wetting, mostly read at second hand (Harding 1970, Ogino 1973, Li 1992, Gladkikh 2015, and others). Nearly all is of liquid drops, whose works were divided by 0.78, the median ratio of the liquids' measured tensions to the calculated surface energies. On 46 pairs, changes were 0.73 J/m² off, against 0.84 for predicting none, but changes of substrate alone were no better than predicting none, and Fe, Co and Ni on silica came out about 1 J/m² too low. So the least change is supported only for a change of metal. A single contact angle, fitted to all pairs, does better, at 0.60. Pairs that reacted in the laboratory were left out, though some are allowed here, such as Ti on MgO. The angle was not scored, and the height and the barrier are unchecked. Three pairs that were found later, on Y₂O₃ and BaTiO₃, were missed by 0.4 to 0.6 J/m², and leave those figures nearly as they are. Only 16 of the listed crystals were compared, so the rest are unchecked, as are films of Sb, Bi and compounds.", "properties": {"work of adhesion": {"bar": "missed, with an error in a change of 0.73 J/m² where at most 0.45 was allowed, and 73% of signs right where 80% were needed", "least_change_taken_as_resolved": "0.8 J/m²"}}, "failed": {"a work of adhesion's change between two substrates": "an error in a change of 0.68 J/m², against a bar of 0.45 and 0.60 for predicting no change"}}, "warnings": ["There is no Hubbard U, and no spin unless the metal is a magnet, so electrons that pass to the oxide's cations are poorly described."], "caution": "Some of these results are doubtful; see the notes after them.", "work_of_adhesion_J_per_m2": 0.69, "work_to_part_J_per_m2": 0.69, "work_to_part_before_sides_relax_J_per_m2": null, "work_to_part_by_PET_MAD_J_per_m2": null, "given_back_as_sides_relax_J_per_m2": null, "contact_angle_degrees": 118, "metal_surface_energy_J_per_m2": 1.29, "ceramic_surface_energy_mean_of_both_faces_J_per_m2": 1.16, "first_layer_above_highest_ceramic_atom_angstrom": 2.13, "first_layer_to_nearest_ceramic_atom": {"Ag–O": {"least_angstrom": 2.31, "mean_angstrom": 2.66, "film_atoms": 10, "film_atoms_near_the_least": 6, "near_means_within_angstrom": 0.35}, "Ag–Ti": {"least_angstrom": 3.32, "mean_angstrom": 3.6, "film_atoms": 10, "film_atoms_near_the_least": 6, "near_means_within_angstrom": 0.35}}, "in_the_top_angstrom_of_a_cell_of_the_bare_face": "1 O and 1 Ti", "area_angstrom2": 81.2, "film_principal_strains": [0.0059, -0.0282], "angle_as_laid_between_film_shortest_in_plane_bond_and_face_shortest_repeat_degrees": 19.0, "k_mesh": [3, 3, 1], "electron_barrier_with_HSE06_edges_eV": null, "ceramic_HSE06_gap_on_its_mesh_eV": 3.39, "barrier_range_over_the_middle_atoms_eV": null, "barrier_definition": "The bulk's HSE06 conduction edge, lined up on the electrostatic potential at the slab's middle atoms, less the slab's r²SCAN+rVV10 Fermi level. The range is the span of those atoms' line-ups. That span is between single sites of a thin, relaxed slab, and isn't the mean's error. In 173 test designs the innermost atoms alone moved the mean by at most about 0.25 eV.", "bulk_HSE06_and_r2SCAN_edges_seconds_on_16_CPUs": 7, "structure_relaxed_by_PET_MAD": {"cell_angstrom": [[0.0, 8.855, 0.0], [-9.167, 0.0, 0.0], [0.0, 0.0, 28.361]], "elements": ["O", "O", "O", "O", "O", "O", "Ti", "Ti", "Ti", "Ti", "Ti", "Ti", "O", "O", "O", "O", "O", "O", "O", "O", "O", "O", "O", "O", "Ti", "Ti", "Ti", "Ti", "Ti", "Ti", "O", "O", "O", "O", "O", "O", "O", "O", "O", "O", "O", "O", "Ti", "Ti", "Ti", "Ti", "Ti", "Ti", "O", "O", "O", "O", "O", "O", "O", "O", "O", "O", "O", "O", "Ti", "Ti", "Ti", "Ti", "Ti", "Ti", "O", "O", "O", "O", "O", "O", "Ag", "Ag", "Ag", "Ag", "Ag", "Ag", "Ag", "Ag", "Ag", "Ag", "Ag", "Ag", "Ag", "Ag", "Ag", "Ag", "Ag", "Ag", "Ag", "Ag", "Ag", "Ag", "Ag", "Ag", "Ag", "Ag", "Ag", "Ag", "Ag", "Ag", "Ag", "Ag", "Ag", "Ag", "Ag", "Ag", "Ag", "Ag", "Ag", "Ag"], "positions_angstrom": [[-2.968, 0.0, 5.5], [-7.551, 0.0, 5.5], [-2.968, 2.952, 5.5], [-7.551, 2.952, 5.5], [-2.968, 5.904, 5.5], [-7.551, 5.904, 5.5], [-2.47, 1.476, 6.474], [-7.053, 1.476, 6.474], [-2.47, 4.428, 6.474], [-7.053, 4.428, 6.474], [-2.47, 7.38, 6.474], [-7.053, 7.38, 6.474], [-1.281, 8.855, 7.274], [-5.864, 8.855, 7.274], [-1.281, 2.951, 7.274], [-5.864, 2.951, 7.274], [-1.281, 5.903, 7.274], [-5.864, 5.903, 7.274], [-3.66, 1.476, 7.854], [-8.244, 1.476, 7.854], [-3.66, 4.428, 7.854], [-8.244, 4.428, 7.854], [-3.66, 7.38, 7.854], [-8.244, 7.38, 7.854], [-0.134, 0.001, 8.718], [-4.718, 0.001, 8.718], [-0.134, 2.953, 8.718], [-4.718, 2.953, 8.718], [-0.134, 5.904, 8.718], [-4.718, 5.904, 8.718], [-0.897, 1.476, 9.639], [-5.48, 1.476, 9.639], [-0.897, 4.428, 9.639], [-5.48, 4.428, 9.639], [-0.897, 7.38, 9.639], [-5.48, 7.38, 9.639], [-3.182, -0.0, 10.215], [-7.766, 0.001, 10.226], [-3.184, 2.95, 10.218], [-7.765, 2.951, 10.222], [-3.183, 5.902, 10.215], [-7.765, 5.906, 10.223], [-2.369, 1.476, 11.051], [-6.958, 1.483, 11.062], [-2.373, 4.429, 11.05], [-6.954, 4.435, 11.058], [-2.374, 7.381, 11.052], [-6.954, 7.385, 11.062], [-1.299, 8.86, 11.961], [-5.886, 8.85, 11.974], [-1.304, 2.958, 11.962], [-5.881, 2.947, 11.966], [-1.301, 5.907, 11.956], [-5.885, 5.901, 11.977], [-3.496, 1.452, 12.577], [-8.09, 1.496, 12.588], [-3.498, 4.413, 12.579], [-8.087, 4.442, 12.574], [-3.503, 7.361, 12.57], [-8.084, 7.399, 12.588], [-0.104, 8.886, 13.308], [-4.67, 8.826, 13.302], [-0.104, 2.978, 13.304], [-4.664, 2.924, 13.293], [-0.092, 5.93, 13.288], [-4.671, 5.875, 13.313], [-0.634, 1.515, 14.361], [-5.179, 1.446, 14.354], [-0.6, 4.469, 14.36], [-5.178, 4.392, 14.364], [-0.63, 7.41, 14.345], [-5.149, 7.343, 14.389], [-12.006, 13.399, 16.641], [-11.076, 10.729, 16.572], [-10.18, 8.04, 16.616], [-9.241, 14.231, 16.637], [-14.784, 12.564, 16.622], [-13.832, 9.9, 16.635], [-12.925, 7.218, 16.609], [-8.31, 11.6, 16.685], [-16.596, 8.981, 16.67], [-15.706, 15.212, 16.614], [-11.094, 15.172, 18.69], [-10.178, 12.501, 18.704], [-9.274, 9.834, 18.702], [-8.349, 7.184, 18.691], [-13.837, 14.298, 18.694], [-12.912, 11.63, 18.681], [-12.004, 8.975, 18.663], [-16.577, 13.411, 18.7], [-15.648, 10.763, 18.709], [-14.745, 8.101, 18.7], [-12.002, 13.4, 20.823], [-11.085, 10.744, 20.823], [-10.168, 8.087, 20.823], [-9.252, 14.286, 20.823], [-14.752, 12.515, 20.823], [-13.835, 9.858, 20.823], [-12.918, 7.202, 20.823], [-8.335, 11.629, 20.823], [-16.585, 8.973, 20.823], [-15.668, 15.172, 20.823], [-11.085, 15.172, 22.86], [-10.168, 12.515, 22.86], [-9.252, 9.858, 22.86], [-8.335, 7.202, 22.86], [-13.835, 14.286, 22.86], [-12.918, 11.629, 22.86], [-12.002, 8.973, 22.86], [-16.585, 13.4, 22.86], [-15.668, 10.744, 22.86], [-14.752, 8.087, 22.86]]}, "structure_relaxed_by_DFT": {"cell_angstrom": [[0.0, 8.855, 0.0], [-9.167, 0.0, 0.0], [0.0, 0.0, 37.47]], "elements": ["O", "O", "O", "O", "O", "O", "Ti", "Ti", "Ti", "Ti", "Ti", "Ti", "O", "O", "O", "O", "O", "O", "O", "O", "O", "O", "O", "O", "Ti", "Ti", "Ti", "Ti", "Ti", "Ti", "O", "O", "O", "O", "O", "O", "O", "O", "O", "O", "O", "O", "Ti", "Ti", "Ti", "Ti", "Ti", "Ti", "O", "O", "O", "O", "O", "O", "O", "O", "O", "O", "O", "O", "Ti", "Ti", "Ti", "Ti", "Ti", "Ti", "O", "O", "O", "O", "O", "O", "O", "O", "O", "O", "O", "O", "Ti", "Ti", "Ti", "Ti", "Ti", "Ti", "O", "O", "O", "O", "O", "O", "O", "O", "O", "O", "O", "O", "Ti", "Ti", "Ti", "Ti", "Ti", "Ti", "O", "O", "O", "O", "O", "O", "O", "O", "O", "O", "O", "O", "Ti", "Ti", "Ti", "Ti", "Ti", "Ti", "O", "O", "O", "O", "O", "O", "O", "O", "O", "O", "O", "O", "Ti", "Ti", "Ti", "Ti", "Ti", "Ti", "O", "O", "O", "O", "O", "O", "Ag", "Ag", "Ag", "Ag", "Ag", "Ag", "Ag", "Ag", "Ag", "Ag", "Ag", "Ag", "Ag", "Ag", "Ag", "Ag", "Ag", "Ag", "Ag", "Ag", "Ag", "Ag", "Ag", "Ag", "Ag", "Ag", "Ag", "Ag", "Ag", "Ag", "Ag", "Ag", "Ag", "Ag", "Ag", "Ag", "Ag", "Ag", "Ag", "Ag"], "positions_angstrom": [[-2.909, 0.065, 5.594], [-7.492, 0.065, 5.593], [-2.91, 3.017, 5.594], [-7.492, 3.017, 5.593], [-2.909, 5.968, 5.594], [-7.492, 5.969, 5.593], [-2.407, 1.541, 6.569], [-6.99, 1.541, 6.569], [-2.408, 4.493, 6.569], [-6.99, 4.493, 6.568], [-2.408, 7.444, 6.569], [-6.99, 7.445, 6.569], [-1.212, 0.065, 7.351], [-5.795, 0.065, 7.351], [-1.212, 3.017, 7.351], [-5.795, 3.017, 7.351], [-1.212, 5.969, 7.351], [-5.795, 5.969, 7.351], [-3.657, 1.543, 17.158], [-8.232, 1.541, 17.158], [-3.656, 4.493, 17.158], [-8.231, 4.494, 17.159], [-3.656, 7.446, 17.158], [-8.232, 7.446, 17.159], [-0.031, 0.064, 17.977], [-4.62, 0.067, 17.981], [-0.026, 3.018, 17.972], [-4.624, 3.017, 17.983], [-0.029, 5.971, 17.977], [-4.62, 5.968, 17.978], [-0.872, 1.543, 18.933], [-5.464, 1.54, 18.941], [-0.873, 4.492, 18.932], [-5.462, 4.496, 18.94], [-0.873, 7.446, 18.93], [-5.461, 7.446, 18.942], [-3.167, 0.069, 19.472], [-7.754, 0.066, 19.491], [-3.171, 3.016, 19.477], [-7.753, 3.018, 19.488], [-3.169, 5.968, 19.47], [-7.753, 5.972, 19.49], [-2.299, 1.542, 20.285], [-6.898, 1.543, 20.306], [-2.302, 4.494, 20.28], [-6.893, 4.496, 20.305], [-2.31, 7.446, 20.285], [-6.886, 7.446, 20.305], [-1.277, 0.072, 21.217], [-5.865, 0.059, 21.247], [-1.283, 3.023, 21.226], [-5.86, 3.014, 21.231], [-1.278, 5.973, 21.21], [-5.866, 5.968, 21.248], [-3.47, 1.517, 21.822], [-8.067, 1.564, 21.837], [-3.468, 4.479, 21.817], [-8.064, 4.509, 21.829], [-3.476, 7.428, 21.805], [-8.06, 7.469, 21.839], [-0.054, 0.095, 22.542], [-4.614, 0.04, 22.546], [-0.058, 3.047, 22.551], [-4.61, 2.991, 22.528], [-0.051, 5.998, 22.528], [-4.606, 5.94, 22.544], [-0.593, 1.582, 23.617], [-5.151, 1.512, 23.594], [-0.587, 4.537, 23.605], [-5.127, 4.456, 23.607], [-0.619, 7.478, 23.573], [-5.077, 7.402, 23.653], [-3.662, 1.541, 12.546], [-8.247, 1.541, 12.547], [-3.662, 4.493, 12.546], [-8.247, 4.493, 12.546], [-3.662, 7.445, 12.546], [-8.246, 7.445, 12.547], [-0.036, 0.066, 13.408], [-4.616, 0.065, 13.405], [-0.036, 3.017, 13.408], [-4.616, 3.018, 13.405], [-0.037, 5.97, 13.408], [-4.615, 5.969, 13.404], [-0.902, 1.541, 14.328], [-5.484, 1.541, 14.327], [-0.902, 4.493, 14.328], [-5.484, 4.493, 14.327], [-0.902, 7.445, 14.328], [-5.484, 7.445, 14.327], [-3.193, 0.066, 14.851], [-7.776, 0.066, 14.85], [-3.193, 3.017, 14.851], [-7.776, 3.017, 14.85], [-3.192, 5.969, 14.852], [-7.777, 5.969, 14.85], [-2.314, 1.542, 15.707], [-6.891, 1.542, 15.702], [-2.312, 4.494, 15.708], [-6.892, 4.494, 15.7], [-2.313, 7.445, 15.708], [-6.891, 7.446, 15.7], [-1.369, 0.066, 16.63], [-5.953, 0.065, 16.629], [-1.368, 3.017, 16.63], [-5.954, 3.017, 16.63], [-1.368, 5.969, 16.63], [-5.953, 5.97, 16.628], [-3.599, 1.541, 7.954], [-8.182, 1.541, 7.954], [-3.599, 4.493, 7.954], [-8.182, 4.493, 7.953], [-3.599, 7.445, 7.954], [-8.182, 7.444, 7.953], [-0.067, 0.065, 8.808], [-4.651, 0.065, 8.809], [-0.067, 3.017, 8.808], [-4.651, 3.017, 8.809], [-0.066, 5.969, 8.807], [-4.651, 5.969, 8.809], [-0.891, 1.541, 9.7], [-5.474, 1.541, 9.701], [-0.89, 4.493, 9.7], [-5.474, 4.493, 9.7], [-0.89, 7.444, 9.7], [-5.474, 7.445, 9.7], [-3.174, 0.065, 10.248], [-7.757, 0.065, 10.248], [-3.174, 3.017, 10.247], [-7.757, 3.017, 10.248], [-3.174, 5.969, 10.248], [-7.757, 5.969, 10.248], [-2.335, 1.541, 11.134], [-6.92, 1.541, 11.136], [-2.334, 4.493, 11.133], [-6.92, 4.493, 11.137], [-2.333, 7.445, 11.133], [-6.92, 7.445, 11.136], [-1.365, 0.065, 12.02], [-5.948, 0.065, 12.021], [-1.365, 3.017, 12.02], [-5.948, 3.017, 12.021], [-1.365, 5.969, 12.02], [-5.948, 5.969, 12.021], [-11.981, 13.395, 25.777], [-11.055, 10.724, 25.706], [-10.159, 8.036, 25.782], [-9.209, 14.218, 25.791], [-14.78, 12.567, 25.78], [-13.808, 9.9, 25.8], [-12.905, 7.212, 25.753], [-8.29, 11.585, 25.83], [-16.566, 8.977, 25.838], [-15.689, 15.218, 25.758], [-11.084, 15.164, 27.818], [-10.162, 12.494, 27.837], [-9.255, 9.833, 27.842], [-8.328, 7.179, 27.827], [-13.819, 14.294, 27.827], [-12.885, 11.634, 27.81], [-11.984, 8.976, 27.793], [-16.563, 13.407, 27.829], [-15.635, 10.761, 27.844], [-14.726, 8.093, 27.841], [-11.987, 13.399, 29.931], [-11.071, 10.742, 29.931], [-10.154, 8.085, 29.931], [-9.237, 14.284, 29.931], [-14.737, 12.513, 29.931], [-13.821, 9.856, 29.931], [-12.904, 7.2, 29.931], [-8.321, 11.628, 29.931], [-16.571, 8.971, 29.931], [-15.654, 15.17, 29.931], [-11.071, 15.17, 31.968], [-10.154, 12.513, 31.968], [-9.237, 9.856, 31.968], [-8.321, 7.2, 31.968], [-13.821, 14.284, 31.968], [-12.904, 11.628, 31.968], [-11.987, 8.971, 31.968], [-16.571, 13.399, 31.968], [-15.654, 10.742, 31.968], [-14.737, 8.085, 31.968]]}, "notes_on_the_results": {"warnings": ["The energies of rutile's (100) slabs converge slowly with their thickness, and no thicker one was tried under this film."], "why_null": "work_to_part_before_sides_relax_J_per_m2, work_to_part_by_PET_MAD_J_per_m2 and given_back_as_sides_relax_J_per_m2 weren't calculated for the slabs that give the work to part. Values of electron_barrier_with_HSE06_edges_eV and barrier_range_over_the_middle_atoms_eV that aren't known to be sound are left out."}, "run_times": ["search of a film's placings with PET-MAD (112 atoms): 49 s on 16 vCPUs (AMD EPYC).", "r²SCAN+rVV10 relaxation of a slab, 5 runs (40 to 112 atoms): 30 to 203 s each on 16 vCPUs (AMD EPYC).", "r²SCAN+rVV10 relaxation of a joined cell (184 atoms): 503 s on 32 vCPUs (Intel Xeon).", "r²SCAN+rVV10 relaxation of a bare slab, 2 runs (144 atoms): 239 to 333 s each on 16 vCPUs (Intel Xeon).", "r²SCAN+rVV10 relaxation of a bare film in the DFT code, 2 runs (40 atoms): 55 to 97 s each on 16 vCPUs (Intel Xeon)."]}